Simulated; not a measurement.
{"formula": "CuV3O8", "space_group": "Cm", "property": "plasma frequency and Fermi velocity", "method": {"name": "r²SCAN", "program": "The DFT code and BoltzTraP2 26.3.1", "known_error": "In our tests on 28 metals, its plasma frequencies missed the measured ones by 13% in the median and were mostly too high, most of all in the magnets Fe and FeSn, at 1.7 and 2.6 times the measured."}, "notes": ["BoltzTraP2 interpolated the bands from 1006 irreducible k-points. The sums over the Fermi surface are at 300 K, without spin–orbit coupling. The plasma frequency is Drude's, unscreened. All electrons are taken to have one mean free path λ, which isn't calculated. Correlations that make electrons heavier are left out.", "These are the figures of the magnetic order that is given, and can change much with that order.", "The remaining notes are on the crystal's structure and ground state.", "r²SCAN binds monovalent Cu in oxides too weakly against divalent Cu and the metal, by about 0.1 eV for each Cu atom in our test against measurement. So it makes Cu₂O unstable against CuO and Cu, though the real one is stable.", "Without a U, r²SCAN can turn an insulating oxide or halide with moments into a metal.", "r²SCAN can give a metal moments that are too large, or that the real one lacks, and can choose the wrong order."], "caution": "The crystal's structure or ground state is in some doubt; see the notes after the results.", "values": {"plasma_frequency_eV": 0.81, "rms_fermi_velocity_1e5_m_per_s": 0.86, "resistivity_times_mean_free_path_1e-16_ohm_m2": 75.2, "lowest_plasma_frequency_eV": 0.33, "highest_plasma_frequency_eV": 1.28, "resistivity_times_mean_free_path_along_best_axis_1e-16_ohm_m2": 33.9, "resistivity_times_mean_free_path_along_worst_axis_1e-16_ohm_m2": 413, "spin_polarisation_of_current_percent": 100}, "structure": {"cell": {"a": 12.062, "b": 3.422, "c": 7.543, "beta": 108.13}, "sites": [["Cu", "2a", 0, 0, 0], ["V", "2a", 0.0827, 0, 0.5011], ["V", "2a", 0.2924, 0, 0.0593], ["V", "2a", 0.3893, 0, 0.6026], ["O", "2a", 0.0568, 0, 0.2787], ["O", "2a", 0.1499, 0, 0.9669], ["O", "2a", 0.2465, 0, 0.5872], ["O", "2a", 0.3238, 0, 0.2843], ["O", "2a", 0.4512, 0, 0.8341], ["O", "2a", 0.575, 0, 0.5771], ["O", "2a", 0.8383, 0, 1.0063], ["O", "2a", 0.9255, 0, 0.5484]], "relaxed_in": "r²SCAN", "starting_structure": "a calculated one from the Materials Project"}, "ground_state": {"method": "r²SCAN", "program": "dft", "energy_above_hull_meV_per_atom": 53, "magnetic_order": "ferrimagnetic", "kind_of_order_is_decided_in_this_method": false}, "notes_on_the_results": {"notes": ["The plasma frequency is 1.28 eV along b, 0.47 at 14° from c and 0.33 at 14° from the normal to the bc plane, with a root mean square of 0.81.", "The resistivity times λ is 33.9 × 10⁻¹⁶ Ω m² along b, 126 at 4° from c and 413 at 4° from the normal to the bc plane, with a harmonic mean of 75.2.", "The mean plasma frequency is 0.00 eV for the spin of the positive moments and 0.81 eV for the spin of the negative moments, which add in squares. In these sums the two spins have 0.00 and 0.42 states per eV and atom. With one relaxation time, the current's spin polarisation is 100%, in favour of the spin of the negative moments.", "The remaining notes are on the crystal's structure and ground state.", "The crystal's relaxation moved far from the starting structure.", "Another structure of this formula, one from OQMD in space group C2/m, lies 13 meV per atom below the crystal.", "The magnetic order is undecided, since the lowest states are too close to rank with confidence."]}, "run_times": {"this_property": ["r²SCAN single point with band energies, 5 runs (12 atoms, 768 k-points, spin-polarised): from 41 s (bands at 138 k-points) to 99 s (bands at 1,006 k-points) on 16 vCPUs (AMD EPYC), summing to 5.2 min.", "BoltzTraP2, band interpolation and Boltzmann transport, 3 runs (12 atoms, 3 bands): from 4 s (138 irreducible k-points) to 7 s (1,006 irreducible k-points) on 4 vCPUs (AMD EPYC), summing to 15 s.", "Together these used 85 vCPU-minutes."]}}